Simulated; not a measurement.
{"stack_from_the_bottom_up": "Cu(111) | Mo(110)", "subject": "The electrical resistance and the adhesion of a clean, sharp join of two conductors, as at the floor of a via in a chip's wiring.", "series": ["Joins of Cu(111) and Mo(110) (what changes is the share of the two first planes' atoms that have changed places)", "Sharp joins of Cu and Mo (what changes is their faces or their orientation, and with those the strains of the match)", "Sharp joins with Cu(111) (what changes is the other conductor, and with it the match of the lattices)", "Sharp joins with Mo(110) (what changes is the other conductor, and with it the match of the lattices)"], "method": {"structure": "Plane-wave PAW r²SCAN in our DFT code, at 0 K, with a smooth cutoff centred on 450 eV and no spin–orbit coupling. The slab has 90 atoms and 56 Å², with vacuum beyond it and a dipole correction. Its crystals share one plane lattice, at which each bulk was relaxed along the normal. Each lead's outer planes keep that bulk's spacing, and the upper ones move as one block. The rest was relaxed with 14 k-points in the plane and 0.2 eV of Gaussian smearing, without spin.", "search": "The learned potentials PET-MAD-XS and PET-MAD proposed forms, in 360 relaxations and short anneals. Those varied each crystal's translation and twin, and the number of each lead's atoms at its face (by whole formula units), which come from or go to its bulk. 2 of 2 independent searches ended within 0.01 J/m² of PET-MAD's lowest. r²SCAN relaxed 4 forms, and the lowest that kept both leads' crystals whole is given. The faces, their terminations and orientation, and the repeat were chosen, and not searched. The interfaces were kept sharp, so mixing and reaction weren't tried.", "resistance": "Landauer transmission at zero bias between two semi-infinite perfect crystals, from plane-wave PAW DFT in our DFT code, in r²SCAN, PBEsol and LAK (the meta-GGA of Lebeda, Aschebrock and Kümmel), all on one structure. The junction's potential comes from a slab of 180 atoms, with about 15 Å or more of each crystal, k-points that span 38 Å or more, a Gaussian smearing of 0.1 eV and no search for lower electronic states. Each crystal's potential comes from a bulk run of its own. The plane waves fade out smoothly around 450 eV in r²SCAN, 360 eV in PBEsol and 570 eV in LAK. The conductance per area, G, is averaged over the electrons' energies at 300 K, with the atoms at rest, and is summed over 90 inequivalent k-points in r²SCAN, on a fixed mesh of 22×8. With G₁ and G₂ the perfect crystals' ballistic conductances, the specific resistance is 1/G − (1/G₁ + 1/G₂)/2, a formula that takes the arriving electrons' directions to be randomised. 1 fΩ m² is 10⁻¹⁵ Ω m².", "adhesion": "The work of adhesion parts two materials. A bare lead is left with a perfect, pure face, for which any atoms come from or go to its bulk. Each half keeps the stack's plane lattice, and was shaken and relaxed by r²SCAN, with no search for reconstructions. The energies are single points with 32 k-points and 0.15 eV of smearing, extrapolated to none, each with a search for lower electronic states, which tries other magnetic orders in r²SCAN only. PBEsol and RPBE use r²SCAN's structures, scaled evenly to their own mean volume of the two leads."}, "checks_and_errors": {"resistance": "This method missed its lab check. On sharp joins of 27 pairs of elemental metals, the main method differed from the resistances measured in cold, mostly sputtered multilayers by a factor of 1.8 on average, with 16 too high, and several off by over threefold. A magnet counted by a quarter of the sum of its two spins' resistances. Without the 4 pairs that mix most in those samples the mean factor was 1.6. Where two pairs' measurements differ by over 75%, it ordered them rightly 83% of the time. Through a layer of h-BN it was many orders of magnitude under the one measurement, whose transferred sheet may not have been in clean contact. We found no usable measurement for a conducting liner, a residue or a compound's join. As a second code, SIESTA with TBtrans repeated 88 of our smaller junctions in PBEsol, on the same structures and by the same formula. Of those, 53 had a liner or residue, and 81 were drawn at random. It gave no result on 2 more. It hadn't finished 2 more. Our DFT code's whole resistance differed from SIESTA's by a median 1.9%, and by at most 17%.", "adhesion": "Works of adhesion missed our lab check, on 12 similar pairs, nearly all with Cu. Clean cells at 0 K differed from the measurements, most of which were made hot, by 99% of their size on average (10 too high).", "our_tests_of_these_stacks": "In 12 stacks, longer leads with refined k-points moved the resistance by under 4%, but by 9% through graphene. In eight, denser k-points moved the work by under 1%. Relaxing 4 Å more of each lead moved the work by up to 3%, and the resistance by up to 4% in six joins and by 5, 9 and 21% through three crystalline films. In 12 joins drawn at random, a search of twice the effort from another seed found a form over 0.01 J/m² lower once, by 0.02 J/m². Another orientation can change both values far more.", "limits": "A real join is often rough, mixed or contaminated. A small repeat has no widely spaced misfit dislocations, and fixes the crystals' orientation and strain."}, "layers_in_r²SCAN": {"lower Cu": {"crystal": "fcc", "surface_cells": 10, "principal_strains_in_the_plane_percent": [0.9, -0.2], "strain_along_the_normal_percent": -0.3}, "upper Mo": {"crystal": "bcc", "surface_cells": 8, "principal_strains_in_the_plane_percent": [0.2, -0.9], "strain_along_the_normal_percent": 0.4, "least_angle_between_its_closest_rows_and_those_of_the_crystal_below_deg": 6}, "atoms_added_to_the_lower_and_the_upper_lead's_perfect_face": [0, 0]}, "resistance": {"by_method": {"r²SCAN": {"specific_resistance_fOhm_m2": 1.46, "conductance_per_fOhm_m2": 0.4278, "perfect_crystal's_ballistic_conductance_per_fOhm_m2": {"lower Cu": 1.11, "upper Mo": 1.16}, "percent_of_channels_reflected": {"lower Cu": 61.5, "upper Mo": 63.2}, "percent_that_must_reflect_for_want_of_a_channel_at_the_same_wavevector_of_this_cell": {"lower Cu": 17.0, "upper Mo": 21.0}, "change_in_the_resistance_on_every_other_k_point_percent": 0.4}, "PBEsol": {"specific_resistance_fOhm_m2": 1.39, "conductance_per_fOhm_m2": 0.4431, "perfect_crystal's_ballistic_conductance_per_fOhm_m2": {"lower Cu": 1.11, "upper Mo": 1.2}, "percent_of_channels_reflected": {"lower Cu": 60.0, "upper Mo": 63.2}, "percent_that_must_reflect_for_want_of_a_channel_at_the_same_wavevector_of_this_cell": {"lower Cu": 15.0, "upper Mo": 21.0}, "change_in_the_resistance_on_every_other_k_point_percent": 1.6}, "LAK": {"specific_resistance_fOhm_m2": 1.53, "conductance_per_fOhm_m2": 0.411, "perfect_crystal's_ballistic_conductance_per_fOhm_m2": 1.11, "percent_of_channels_reflected": 63.1, "percent_that_must_reflect_for_want_of_a_channel_at_the_same_wavevector_of_this_cell": 20.0, "change_in_the_resistance_on_every_other_k_point_percent": 0.8}}, "range_across_methods_as_percent_of_their_mean": 9.9, "what_it_adds_to_a_via_of_10_by_10_nm_in_r²SCAN_ohm": 14.6, "specific_resistance_if_the_join_scattered_every_electron_at_random_from_r²SCAN's_leads_fOhm_m2": 0.88}, "adhesion": {"lower Cu | upper Mo": {"work_of_adhesion_J_m2": {"r²SCAN": 3.58, "PBEsol": 3.82, "RPBE": 2.85}, "work_functions_of_the_parted_faces_in_r²SCAN_eV": {"lower half": 4.84, "upper half": 4.54}}}, "bonds_and_charges_in_r²SCAN": {"lower Cu | upper Mo": {"spacing_of_the_two_first_layers_A": 2.26, "their_ranges_of_heights_A": [0.1, 0.03], "pairs_of_the_two_materials": {"Cu-Mo": {"shortest_A": 2.63, "within_3.32_A": {"per_nm2": 50.2, "mean_A": 2.79}}}, "atoms_at_the_interface": {"lower Cu": {"Cu": {"atoms": 10, "mean_bader_charge_e": -0.12}}, "upper Mo": {"Mo": {"atoms": 8, "mean_bader_charge_e": 0.13}}}}, "the leads' deeper relaxed planes": {"lower Cu": {"Cu": {"atoms": 20, "mean_bader_charge_e": 0.0}}, "upper Mo": {"Mo": {"atoms": 16, "mean_bader_charge_e": 0.02}}}, "net_bader_charge_e_per_nm2": {"lower Cu": -2.2, "upper Mo": 2.2}}, "structure": {"about": "The relaxed slab. Its first 20 atoms and its next 16 are perfect crystal, which the lower and the upper lead continue.", "cell_A": [[4.4176, 0.0, 0.0], [0.0, 12.6225, 0.0], [0.0, 0.0, 33.0]], "atoms_A": [["Cu", 2.995, 5.049, 8.559], ["Cu", 0.786, 6.311, 8.559], ["Cu", 2.995, 7.573, 8.559], ["Cu", 0.786, 8.836, 8.559], ["Cu", 2.995, 10.098, 8.559], ["Cu", 0.786, 11.36, 8.559], ["Cu", 2.995, 0.0, 8.559], ["Cu", 0.786, 1.262, 8.559], ["Cu", 2.995, 2.524, 8.559], ["Cu", 0.786, 3.787, 8.559], ["Cu", 3.743, 6.311, 6.5], ["Cu", 1.535, 7.573, 6.5], ["Cu", 3.743, 8.836, 6.5], ["Cu", 1.535, 10.098, 6.5], ["Cu", 3.743, 11.36, 6.5], ["Cu", 1.535, 0.0, 6.5], ["Cu", 3.743, 1.262, 6.5], ["Cu", 1.535, 2.524, 6.5], ["Cu", 3.743, 3.787, 6.5], ["Cu", 1.535, 5.049, 6.5], ["Mo", 4.106, 2.28, 23.688], ["Mo", 1.897, 3.858, 23.688], ["Mo", 4.106, 5.435, 23.688], ["Mo", 1.897, 7.013, 23.688], ["Mo", 4.106, 8.591, 23.688], ["Mo", 1.897, 10.169, 23.688], ["Mo", 4.106, 11.747, 23.688], ["Mo", 1.897, 0.702, 23.688], ["Mo", 4.106, 0.702, 25.925], ["Mo", 1.897, 2.28, 25.925], ["Mo", 4.106, 3.858, 25.925], ["Mo", 1.897, 5.435, 25.925], ["Mo", 4.106, 7.013, 25.925], ["Mo", 1.897, 8.591, 25.925], ["Mo", 4.106, 10.169, 25.925], ["Mo", 1.897, 11.747, 25.925], ["Cu", 2.946, 0.008, 14.7], ["Cu", 0.898, 1.256, 14.724], ["Cu", 3.229, 2.513, 14.787], ["Cu", 1.049, 3.788, 14.805], ["Cu", 3.178, 5.056, 14.759], ["Cu", 0.823, 6.306, 14.704], ["Cu", 2.877, 7.556, 14.717], ["Cu", 0.562, 8.818, 14.773], ["Cu", 2.744, 10.102, 14.791], ["Cu", 0.601, 11.377, 14.747], ["Cu", 1.583, 2.521, 12.689], ["Cu", 3.8, 3.786, 12.696], ["Cu", 1.567, 5.053, 12.68], ["Cu", 3.723, 6.327, 12.659], ["Cu", 1.463, 7.594, 12.653], ["Cu", 3.641, 8.848, 12.673], ["Cu", 1.426, 10.093, 12.681], ["Cu", 3.653, 11.341, 12.661], ["Cu", 1.486, 12.6, 12.652], ["Cu", 3.752, 1.25, 12.668], ["Cu", 2.274, 3.786, 10.625], ["Cu", 0.056, 5.05, 10.62], ["Cu", 2.249, 6.316, 10.609], ["Cu", 0.027, 7.581, 10.602], ["Cu", 2.232, 8.84, 10.604], ["Cu", 0.023, 10.094, 10.606], ["Cu", 2.233, 11.35, 10.603], ["Cu", 0.033, -0.01, 10.605], ["Cu", 2.258, 1.256, 10.615], ["Cu", 0.062, 2.522, 10.623], ["Mo", 4.115, 7.016, 16.998], ["Mo", 1.941, 8.592, 17.014], ["Mo", 4.158, 10.166, 17.021], ["Mo", 1.927, 11.743, 17.005], ["Mo", 4.095, 0.7, 17.0], ["Mo", 1.852, 2.28, 17.022], ["Mo", 4.054, 3.859, 17.03], ["Mo", 1.865, 5.438, 17.011], ["Mo", 4.092, 5.437, 19.218], ["Mo", 1.901, 7.014, 19.215], ["Mo", 4.126, 8.59, 19.219], ["Mo", 1.922, 10.169, 19.22], ["Mo", 4.12, 11.747, 19.216], ["Mo", 1.893, 0.701, 19.215], ["Mo", 4.086, 2.278, 19.22], ["Mo", 1.873, 3.858, 19.222], ["Mo", 4.097, 3.858, 21.454], ["Mo", 1.892, 5.436, 21.454], ["Mo", 4.108, 7.013, 21.453], ["Mo", 1.904, 8.591, 21.453], ["Mo", 4.115, 10.169, 21.453], ["Mo", 1.902, 11.747, 21.453], ["Mo", 4.104, 0.702, 21.453], ["Mo", 1.89, 2.279, 21.454]]}, "run_times": ["r²SCAN relaxation of a bulk crystal, in our DFT code, 2 runs (1 atoms): 4 to 5 s each on 8 vCPUs (AMD EPYC).", "r²SCAN relaxation of the bulk crystals on their common plane lattice, in our DFT code (1 atoms): 47 s on 8 vCPUs (AMD EPYC).", "search for the stack's forms with the learned potentials PET-MAD-XS and PET-MAD, 2 runs (90 atoms): 301 to 351 s each on 16 vCPUs (AMD EPYC, Intel Xeon).", "r²SCAN relaxation of the stack, in our DFT code, 3 runs (89 to 90 atoms): 217 to 308 s each on 16 vCPUs (AMD EPYC).", "r²SCAN relaxation of the stack, in our DFT code (88 atoms): 17 s on one H200.", "r²SCAN single point of a strained bulk crystal, in our DFT code (1 atoms): 62 s on 8 vCPUs (AMD EPYC).", "r²SCAN single point, in our DFT code, 3 runs (40 to 90 atoms): 27 to 48 s each on one H200.", "r²SCAN relaxation of one of the parted halves, in our DFT code (50 atoms): 52 s on 16 vCPUs (AMD EPYC).", "PBEsol relaxation of a bulk crystal, in our DFT code, 2 runs (1 atoms): 5 to 6 s each on 8 vCPUs (AMD EPYC).", "PBEsol single point, in our DFT code, 3 runs (40 to 90 atoms): 14 to 30 s each on one H200.", "RPBE relaxation of a bulk crystal, in our DFT code, 2 runs (1 atoms): 5 to 6 s each on 8 vCPUs (AMD EPYC).", "RPBE single point, in our DFT code, 3 runs (40 to 90 atoms): 17 to 26 s each on one H200.", "r²SCAN relaxation of one of the parted halves, in our DFT code (40 atoms): 12 s on one H200.", "r²SCAN transmission in our DFT code (180 atoms): 96 s on one H200.", "PBEsol transmission in our DFT code (180 atoms): 72 s on one H200.", "LAK transmission in our DFT code (180 atoms): 114 s on one H200."]}